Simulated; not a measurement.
{"formula": "Bi2TeO6", "space_group": "P2_1/c", "property": "point defect", "of": {"defect": "F on O's site", "site": ["O", "4e", 0.2648, 0.7799, 0.0977]}, "method": {"name": "HSE06 supercell at one k-point, with the atoms held where r²SCAN left them after a search in PBEsol, and corrected for its size", "program": "VASP 6.6.1, with our DFT code for the band gap and the permittivities, and pydefect 0.10.1 for the correction"}, "notes": ["Only the nearest neighbours are listed, so longer bonds may be left out.", "In such a compound of Bi, HSE06's gap may be too wide as well as too narrow, and the levels' depths err with it.", "The remaining notes are on the crystal's structure and ground state.", "With spin–orbit coupling a gap in r²SCAN is usually too narrow, so it needn't be nearer the real one than the gap without."], "caution": "The crystal's structure or ground state is in some doubt; see the notes after the results.", "values": {"host_band_gap_eV": 4.92, "stable_charges": [1, -1], "transition_levels": [{"charges": "+1/-1", "above_valence_band_eV": 3.18, "below_conduction_band_eV": 1.74}]}, "structure": {"cell": {"a": 5.453, "b": 6.813, "c": 9.426, "beta": 123.48}, "sites": [["Bi", "4e", 0.2901, 0.1055, 0.7693], ["Te", "2a", 0, 0, 0], ["O", "4e", 0.1354, 0.0913, 0.2248], ["O", "4e", 0.2648, 0.7799, 0.0977], ["O", "4e", 0.3117, 0.1455, 0.0067]], "relaxed_in": "r²SCAN", "starting_structure": "a calculated one from the Open Quantum Materials Database"}, "ground_state": {"method": "r²SCAN", "program": "our DFT code", "energy_above_hull_meV_per_atom": 27, "magnetic_order": "none"}, "notes_on_the_results": {"notes": ["Charges from +1 to −1 were calculated, in a supercell of 72 atoms whose images lie 10.9 Å apart. There, at one mean-value k-point, away from Γ, VASP relaxed 14 defect structures with PBEsol, and then, with r²SCAN, the best at each charge that the defect held. A relaxation stops, often at its first step in the second functional, once it is predicted to gain under 4 meV more in the first or 8 meV in the second, and that gain is counted. One that runs out of steps may have up to 50 meV left. The size correction (after Kumagai and Oba) uses a static permittivity of 11.3 to 17.4 by axis. Of three sites it is on the one that is lowest at a charge of +1, by 0.12 and 0.55 eV in PBEsol. Its other charges were started only there, and on another site its levels may differ.", "VASP then ran HSE06 on three of the defect's structures and on the perfect cell, with the atoms held. Those are the states that were stable in r²SCAN or might become so, and the hybrid hasn't tested any other charge. The valence-band top is the perfect cell's highest level, moved by r²SCAN's step from its k-point to the true top, and the gap of 4.9 eV is HSE06's by our DFT code. These values leave out spin–orbit coupling, which narrows the ground state's gap by 0.40 eV.", "As the Fermi level rises through the gap, the defect's charge goes from +1 to −1. (+1/−1) lies 3.18 eV above the valence-band top and 1.74 eV below the conduction-band bottom. It takes more than one electron at once (negative U), and there the charge 0 lies 0.40 eV higher.", "Counting from the valence-band top, the study from r²SCAN's energies, in the same gap, has (+1/−1) at 3.17 eV.", "At a charge of +1, it has 1 Te at 2.05 Å and 1 Bi at 2.45 Å, where O had 1 Te at 1.93 Å and 1 Bi at 2.17 Å. At a charge of −1, it has 2 Bi at 2.25 to 2.51 Å and 1 O at 2.64 Å, where O had 1 Te at 1.93 Å and 1 Bi at 2.17 Å (of which 1 Te is now 2.83 Å away), and lies 1.0 Å off the site.", "The remaining notes are on the crystal's structure and ground state.", "The crystal's relaxation moved far from the starting structure.", "The crystal lies 27 meV per atom above another structure of this formula, one from our own calculations in space group P2_1/c too but with its atoms arranged differently.", "Another structure of this formula, one from the Materials Project in space group Cmce, lies 19 meV per atom below the crystal.", "Without spin–orbit coupling, a wide gap in r²SCAN of an oxide of Bi is typically within about 10% of the measured edge of absorption."], "on_the_method": {"known_error": "Twenty donors' levels were 0.13 eV from measured ones on average, but the eight deeper than 0.1 eV were 0.3 off and the worst 1.2."}}, "run_times": {"this_property": ["Our DFT code, r²SCAN single point (18 atoms, 36 k-points): 10 s on 4 vCPUs (AMD EPYC).", "Our DFT code, HSE06 single point with band energies (18 atoms, 24 k-points, bands at 3 k-points): 87 s on 16 vCPUs (AMD EPYC).", "Our DFT code, r²SCAN single point with band energies (18 atoms, 72 k-points, bands at 4 k-points): 21 s on 4 vCPUs (AMD EPYC).", "Our DFT code, r²SCAN DFPT Γ-point phonons, permittivity and Born charges with their ground state (18 atoms, 36 k-points, further k-points of its own for the field's response): 46 s on 16 vCPUs (AMD EPYC).", "pydefect, finite-size charge corrections, 15 runs: 2 to 3 s each on 4 vCPUs, summing to 36 s.", "Its runs, timed or not, include those on the perfect crystal, and the semilocal search for the defect's structures."]}}